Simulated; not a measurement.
{"compound": "In2(CH2SiMe3)4(OiPr)2", "formula": "C22H58In2O2Si4", "g_per_mol": 696.7, "ligands_with_charges_guessed_from_their_bond_lengths": {"CH2SiMe3": "C[Si](C)(C)[CH2-], bound by 1 C", "OiPr": "CC(C)[O-], bound by 1 O to 2 metal atoms"}, "crystal": "The start is a measured structure (at 150 K, Blake et al., 2011, doi:10.1021/om101166s; COD 4064161). As it's used here, it's in P-1 and is made of molecules, with 2 C22H58In2O2Si4 in a primitive cell.", "method": "Plane-wave PAW DFT in VASP 6.6.1, at 520 eV, without spin–orbit coupling. rev-vdW-DF2 relaxed the crystal, with its cell and in its starting symmetry unless a mode at Γ proved clearly unstable, and the free molecule. r²SCAN-D4, r²SCAN+rVV10 and, in all but the dearest crystals, PBE0-D4 are single points on those structures. The compound is taken to stay this crystal and to evaporate whole: melting, other crystal forms, the loss of a ligand and decomposition weren't calculated, so a value doesn't show that it can be sublimed. Each molecule is in a cube that keeps it over 9 Å from its images, with a dipole correction. The crystal's k-mesh is 2×2×1 for its energies, in a primitive cell of 9.6×10.0×18.9 Å, and repeats over at least 10.5 Å for its relaxation. PBE0's exact exchange is cut off at 7 Å in both phases. No other size of molecule was tried in the vapour. Its vibrations weren't calculated, so it has no vapour pressure, and the crystal's stability is untested.", "known_errors": ["In a check against measurements, rev-vdW-DF2 met our marks for enthalpies and temperatures, but missed our mark for changes between like compounds. They're mostly halides, carbonyls, cyclopentadienyls and β-diketonates, with no amide or alkoxide. Some vibrations, single points and gases' shapes were redone after its first scores.", "On 69 measured crystals the enthalpy's mean error was 13% in rev-vdW-DF2, 13% in r²SCAN-D4, 19% in r²SCAN+rVV10 and 11% in PBE0-D4, with biases of +8%, +3%, +17% and +3%. Part of that is the measurements', as two of one compound differ by 13% on average, in the 39 that have several. In rev-vdW-DF2 the change between 92 like pairs was off by 14 kJ/mol (81% of its mean size), with the right sign in 40 of the 53 changes of 10 kJ/mol or more.", "On 29, the kelvins at which a measured pressure is reached were off by 8%, 12%, 8% and 12%, in that order of methods, and the pressures by a mean 1.0, 1.6, 1.0 and 1.7 powers of ten. For the 16 metal-organics, hypothetical packings included, log10 of the calculated pressure over the measured one averaged +1.2, +1.9, +0.1 and +2.4, and 9 M(acac)3's entropies of sublimation were 12 to 20% too high, which r²SCAN+rVV10's high enthalpies offset.", "Hypothetical packings were off by 24% in 25 enthalpies and 15% in 6 temperatures, in rev-vdW-DF2. The worst temperature, ZrBr4's, was off by -44%.", "A second DFT program, our DFT code, repeated 44 early crystals' static energies on the same structures. It differed by a mean 1.5% in r²SCAN+rVV10, but was always lower in rev-vdW-DF2: by 4 to 7% for compounds with carbon, and by up to 18% for halides.", "In small crystals, 680 eV (six tested) or finer grids (five) moved the static energies by 0.6% at most. Another 3 Å on the least vacuum and the mesh's least repeat (eleven) moved them by up to 0.3%, or 2% in SbI3. A larger cell for the vibrations moved six crystals' entropies by up to 1.6%, and their lowest optical modes by up to 7%, but in 39 whose first cell had forces of over 0.04 eV/Å it moved the entropy by up to 6%, and in 17 of those a low mode by 10 to 58%. ", "For a random 30 early molecules of over 35 atoms, a longer search of the gas's shapes, from another seed, gained at most 0.6 kJ/mol (0.3% of the static energy). "], "spin": {"net_unpaired_electrons": "0", "about": "No other spin of the crystal's own molecule was calculated. The monomer's spin was chosen separately."}, "sublimation": [{"change": "In2(CH2SiMe3)4(OiPr)2, crystal → In2(CH2SiMe3)4(OiPr)2, gas", "static_energy_kJ_per_mol": {"rev-vdW-DF2": 163.6, "r²SCAN-D4": 141.3, "r²SCAN+rVV10": 160.4, "PBE0-D4": 141.7, "range": "22.3 kJ/mol, 15% of their mean size"}, "enthalpy_at_298_K_kJ_per_mol_guessed_as_2RT_less": {"rev-vdW-DF2": 158.6, "r²SCAN-D4": 136.3, "r²SCAN+rVV10": 155.4, "PBE0-D4": 136.7, "range": "22.3 kJ/mol, 15% of their mean size"}}, {"change": "1/2 In2(CH2SiMe3)4(OiPr)2, crystal → InC11H29OSi2 (the monomer), gas", "static_energy_kJ_per_mol": {"rev-vdW-DF2": 176.9, "r²SCAN-D4": 176.4, "r²SCAN+rVV10": 188.6, "PBE0-D4": 175.1, "range": "13.5 kJ/mol, 8% of their mean size"}, "enthalpy_at_298_K_kJ_per_mol_guessed_as_2RT_less": {"rev-vdW-DF2": 172.0, "r²SCAN-D4": 171.5, "r²SCAN+rVV10": 183.7, "PBE0-D4": 170.1, "range": "13.6 kJ/mol, 8% of their mean size"}}], "parts_of_the_first_static_energy_kJ_per_mol": {"parting_the_rigid_molecules_in_rev-vdW-DF2": 168.3, "their_relaxing_in_the_gas_in_rev-vdW-DF2": -4.7, "the_D4_term_of_r²SCAN-D4": 106.6, "the_D4_term_of_PBE0-D4": 169.0}, "in_rev-vdW-DF2": {"mean_bonds_Å": {"measured": {"In–O": 2.154, "In–C": 2.155}, "relaxed_crystal": {"In–O": 2.2, "In–C": 2.18}, "gas": {"In–O": 2.202, "In–C": 2.177}}, "crystal": {"density_g_per_cm3": 1.341, "short_contacts_between_molecules_Å": {"C···C": 3.38, "C···H": 2.81, "H···H": 2.29}, "space_group": "P-1", "hall_symbol": "-P 1", "cell_Å_and_degrees": [9.56, 10.009, 18.907, 96.629, 91.774, 105.865], "fractional_sites": "In 0.8371 0.1690 0.3414; In 0.7378 0.9158 0.1995; Si 0.6416 0.2604 0.4791; Si 0.1955 0.2906 0.3002; Si 0.8333 0.7498 0.0498; Si 0.3550 0.7643 0.1669; O 0.7697 0.1417 0.2273; O 0.8569 0.9587 0.3056; C 0.7173 0.3650 0.2346; C 0.6795 0.2041 0.1186; C 0.9024 0.9101 0.4250; C 0.8514 0.7203 0.3202; C 0.6734 0.2134 0.1995; C 0.8185 0.8538 0.3531; C 0.7258 0.4475 0.4632; C 0.7560 0.2184 0.5518; C 0.4528 0.2438 0.5103; C 0.2310 0.1169 0.3090; C 0.1364 0.2933 0.2046; C 0.3706 0.4356 0.3245; C 0.7549 0.5839 0.0904; C 0.9844 0.7221 0.9929; C 0.6902 0.7885 0.9909; C 0.3415 0.9079 0.1129; C 0.3587 0.6036 0.1050; C 0.1859 0.7183 0.2184; C 0.6330 0.1401 0.3947; C 0.0520 0.3183 0.3610; C 0.8998 0.8981 0.1233; C 0.5190 0.8204 0.2312; H 0.6486 0.4245 0.2126; H 0.8318 0.4160 0.2252; H 0.7057 0.3716 0.2927; H 0.5992 0.2500 0.0952; H 0.7890 0.2602 0.1046; H 0.6551 0.0942 0.0939; H 0.8787 0.8306 0.4621; H 0.0204 0.9410 0.4180; H 0.8721 0.0023 0.4505; H 0.8189 0.6373 0.3549; H 0.9686 0.7399 0.3125; H 0.7913 0.6805 0.2678; H 0.5598 0.1626 0.2125; H 0.7000 0.8299 0.3609; H 0.7245 0.5205 0.5114; H 0.8404 0.4649 0.4496; H 0.6655 0.4761 0.4194; H 0.7572 0.2868 0.6021; H 0.8701 0.2346 0.5378; H 0.7140 0.1090 0.5628; H 0.4555 0.3100 0.5615; H 0.3986 0.1344 0.5177; H 0.3839 0.2748 0.4710; H 0.3177 0.1002 0.2748; H 0.2652 0.1094 0.3644; H 0.1308 0.0311 0.2931; H 0.2188 0.2732 0.1683; H 0.1205 0.3956 0.1962; H 0.0323 0.2131 0.1886; H 0.4558 0.4242 0.2881; H 0.4135 0.4352 0.3793; H 0.3535 0.5395 0.3215; H 0.7094 0.4934 0.0493; H 0.8404 0.5592 0.1228; H 0.6670 0.5930 0.1255; H 0.9406 0.6464 0.9449; H 0.0462 0.8208 0.9747; H 0.0619 0.6817 0.0226; H 0.6383 0.6974 0.9510; H 0.7388 0.8776 0.9617; H 0.6032 0.8154 0.0216; H 0.2364 0.8785 0.0812; H 0.4284 0.9304 0.0753; H 0.3484 0.0063 0.1476; H 0.2548 0.5622 0.0723; H 0.3723 0.5199 0.1355; H 0.4471 0.6247 0.0683; H 0.0860 0.6798 0.1825; H 0.1884 0.6363 0.2523; H 0.1769 0.8110 0.2535; H 0.5960 0.0289 0.4034; H 0.5543 0.1560 0.3547; H 0.0864 0.3160 0.4171; H 0.0346 0.4225 0.3584; H 0.9927 0.8877 0.1563; H 0.9343 0.0006 0.1032; H 0.5284 0.7290 0.2568; H 0.5049 0.8992 0.2744"}, "gas": {"In2(CH2SiMe3)4(OiPr)2": {"search": "The learned potential OrbMol-v2 relaxed 40 shaken starts, with any groups turned, and no other isomer tried. DFT relaxed the shape that it has in the crystal's start, and the potential's lowest. They ended within 0.3 kJ/mol.", "ligand_atoms_at_bonding_distance": "In has 2 C and 2 O (×2)", "dipole_D": 1.09, "structure_Å": "In 0.141 1.050 -1.616; In -0.080 -0.879 1.172; Si 2.706 2.883 -2.908; Si -3.091 0.398 -2.683; Si -2.081 -3.140 2.832; Si 2.385 -0.510 3.679; O -0.634 1.122 0.438; O 0.246 -1.059 -1.009; C -0.877 3.532 0.430; C -1.595 2.139 2.404; C 1.262 -1.857 -3.055; C 1.026 -3.343 -1.031; C -0.587 2.289 1.267; C 1.267 -1.921 -1.530; C 1.567 4.386 -2.987; C 2.560 1.920 -4.525; C 4.485 3.481 -2.717; C -2.778 -1.460 -2.698; C -3.801 0.909 -1.015; C -4.356 0.806 -4.024; C -0.706 -4.414 2.605; C -3.737 -4.040 2.793; C -1.903 -2.287 4.505; C 1.250 0.708 4.565; C 2.233 -2.211 4.477; C 4.162 0.090 3.888; C 2.197 1.787 -1.484; C -1.496 1.327 -3.020; C -1.989 -1.860 1.475; C 1.969 -0.615 1.858; H -0.863 4.439 1.054; H -1.870 3.447 -0.040; H -0.122 3.665 -0.362; H -1.543 2.997 3.094; H -2.616 2.072 1.996; H -1.398 1.228 2.991; H 2.039 -2.512 -3.479; H 0.282 -2.173 -3.446; H 1.465 -0.833 -3.412; H 1.792 -4.033 -1.417; H 0.035 -3.696 -1.360; H 1.061 -3.390 0.071; H 0.433 2.389 1.704; H 2.261 -1.581 -1.166; H 1.860 5.063 -3.806; H 0.518 4.094 -3.160; H 1.604 4.967 -2.051; H 2.889 2.531 -5.381; H 1.520 1.611 -4.721; H 3.184 1.011 -4.507; H 4.787 4.129 -3.556; H 5.186 2.632 -2.679; H 4.611 4.057 -1.786; H -3.702 -2.016 -2.473; H -2.422 -1.793 -3.688; H -2.012 -1.735 -1.956; H -4.733 0.360 -0.799; H -4.038 1.986 -0.999; H -3.083 0.711 -0.204; H -5.305 0.271 -3.853; H -3.987 0.521 -5.022; H -4.580 1.885 -4.047; H -0.747 -5.190 3.386; H -0.801 -4.920 1.630; H 0.296 -3.956 2.648; H -3.806 -4.794 3.594; H -4.574 -3.335 2.922; H -3.884 -4.558 1.831; H -1.943 -3.013 5.334; H -2.719 -1.562 4.660; H -0.951 -1.739 4.593; H 1.554 0.831 5.618; H 0.199 0.373 4.565; H 1.284 1.703 4.092; H 2.528 -2.173 5.539; H 2.891 -2.941 3.977; H 1.206 -2.604 4.435; H 4.446 0.148 4.951; H 4.872 -0.587 3.387; H 4.295 1.093 3.451; H 2.841 0.894 -1.408; H 2.266 2.319 -0.518; H -1.095 1.052 -4.012; H -1.686 2.415 -3.050; H -2.213 -2.297 0.487; H -2.714 -1.045 1.641; H 2.538 -1.444 1.399; H 2.280 0.308 1.335"}, "InC11H29OSi2 (the monomer)": {"search": "The learned potential OrbMol-v2 relaxed 48 shaken starts, with its groups turned and its ligands swung about the metal. DFT relaxed the shape that it has in the crystal's start, and the potential's lowest. The second ended lower, by 4.9 kJ/mol.", "net_unpaired_electrons": 0, "ligand_atoms_at_bonding_distance": "In has 2 C and 1 O", "dipole_D": 2.28, "structure_Å": "In 0.663 -0.569 -0.008; Si 1.027 2.019 -2.092; Si -2.328 -2.044 0.302; O 0.226 0.155 1.851; C 1.937 0.885 3.394; C -0.234 2.149 3.096; C 0.843 1.308 2.414; C -0.083 1.103 -3.312; C 2.199 3.143 -3.046; C -0.041 3.063 -0.944; C -2.344 -2.071 2.177; C -2.951 -0.371 -0.312; C -3.449 -3.396 -0.387; C 1.993 0.758 -1.089; C -0.566 -2.319 -0.308; H 1.502 0.256 4.187; H 2.712 0.297 2.877; H 2.419 1.759 3.861; H -0.718 1.559 3.892; H -1.007 2.445 2.371; H 0.193 3.061 3.544; H 1.314 1.932 1.620; H 0.504 0.435 -3.964; H -0.839 0.486 -2.797; H -0.626 1.808 -3.961; H 2.868 3.690 -2.363; H 1.643 3.887 -3.639; H 2.830 2.565 -3.739; H -0.626 3.800 -1.516; H 0.575 3.617 -0.217; H -0.754 2.448 -0.369; H -3.354 -1.870 2.570; H -2.024 -3.052 2.565; H -1.656 -1.304 2.569; H -4.011 -0.223 -0.047; H -2.871 -0.278 -1.408; H -2.383 0.455 0.149; H -4.486 -3.266 -0.036; H -3.110 -4.394 -0.067; H -3.464 -3.384 -1.488; H 2.625 0.138 -1.745; H 2.643 1.244 -0.342; H -0.091 -3.147 0.243; H -0.531 -2.568 -1.381"}}}, "run_times": ["r²SCAN single point on a molecule, to choose its spin, in VASP (88 atoms): 124 s on 32 vCPUs (Intel Xeon).", "rev-vdW-DF2 relaxation of a crystal and its cell in VASP (176 atoms): 3,328 s on 16 vCPUs (AMD EPYC).", "single points on a crystal, up to r²SCAN+rVV10, in VASP (176 atoms): 799 s on 16 vCPUs (AMD EPYC).", "single points on a crystal, up to PBE0, in VASP (176 atoms): 3,789 s on 16 vCPUs (AMD EPYC).", "rev-vdW-DF2 single point on a molecule in its crystal's shape, in VASP (88 atoms): 227 s on 32 vCPUs (AMD EPYC).", "a search of a molecule's shapes, with the learned potential OrbMol-v2, 3 runs (44 to 88 atoms): 170 to 390 s each on 8 vCPUs (AMD EPYC, Intel Xeon).", "rev-vdW-DF2 relaxation of a molecule in VASP, 2 runs (88 atoms): 791 to 2,175 s each on 32 vCPUs (AMD EPYC).", "single points on a molecule, up to r²SCAN+rVV10, in VASP (88 atoms): 618 s on 32 vCPUs (AMD EPYC).", "single points on a molecule, up to PBE0, in VASP (88 atoms): 1,405 s on 32 vCPUs (AMD EPYC).", "r²SCAN single point on a molecule, to choose its spin, in VASP (44 atoms): 78 s on 16 vCPUs (AMD EPYC).", "rev-vdW-DF2 relaxation of a molecule in VASP, 2 runs (44 atoms): 860 to 944 s each on 16 vCPUs (AMD EPYC, Intel Xeon).", "single points on a molecule, up to r²SCAN+rVV10, in VASP (44 atoms): 549 s on 16 vCPUs (AMD EPYC).", "single points on a molecule, up to PBE0, in VASP (44 atoms): 437 s on 16 vCPUs (AMD EPYC)."]}